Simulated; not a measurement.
{"material": "amorphous Ge₀.₇Si₀.₃O₁.₇₁N₀.₁₉ on 4H-SiC", "family": "amorphous insulators on GaN and silicon carbide", "design": {"channel": "4H-SiC", "host": "Ge", "guest": "Si", "share": 0.3, "nitrogen": 0.1}, "what": "one periodic stack of amorphous Ge₀.₇Si₀.₃O₁.₇₁N₀.₁₉ and 4H-SiC(0001), with two interfaces", "formula": "C120Ge26H24N8O74Si131", "method": "Quenched from the melt with the learned potential PET-MAD, and partly relaxed in r²SCAN with the channel's inner planes held. The barriers use this stack's line-up, HSE06 edges for the channel, and dielectric-dependent PBE0 edges for the vibrating glass. The channel is two mirrored halves, whose backs are capped with hydrogen and face each other across a gap.", "check_against_measurements": {"summary": "Barriers for holes were compared with 18 photoemission values from three groups, mostly of simple oxides on GaN. A change of insulator within one group's values was 0.63 eV off, against 1.03 eV for predicting no change, but among the metal oxides alone it was hardly better than predicting no change. Barriers for electrons failed the same check (1.6 eV off, no better than no change), and oxynitrides, the interface's own dipole and the other properties are unchecked.", "properties": {"barrier for holes": {"bar": "missed, with an error in a change of 0.63 eV, where 0.5 was allowed and predicting no change gives 1.03", "least_change_taken_as_resolved": "0.65 eV"}}, "failed": {"barrier for electrons": "an error in a change of 1.63 eV, against a bar of 0.50 and 1.60 for predicting no change"}}, "known_limit": "Against 12 measured cases on GaN and SiC, ten of this method's conduction edges were within about 0.8 eV, as often high as low. MgO's was about 3 eV too low, and that of an oxide of Al and Ti 1.5 eV too high. So a change in the barrier for electrons between insulators was no better than predicting none.", "caveats": ["By our own rule, a cell is partly crystallised if its cations' strongest Bragg peak is over half a perfect crystal's. Glassy ones have 0.15 to 0.4 of it, and some lie between.", "The hybrid's gaps of these glasses can miss those of real films by about 2 eV either way. Silica's is 9.9 eV against a measured 8.9 (Afanas'ev and Stesmans, 2000), and MgO's barriers on GaN are 2.3 eV for holes and 0.1 for electrons, against a measured 1.2 and 2.8 (Supardan and colleagues, 2019)."], "quench_ps": 13.8, "partly_crystallised": false, "strongest_bragg_peak_of_the_cations": 0.228, "barriers_ev": {"electrons": 0.273, "holes": 2.888}, "r2scan_gap_at_one_k_point_ev": 0.723, "largest_force_left_ev_angstrom": 0.154, "structure_from_learned_potential": {"lattice_angstrom": [[9.228, 5.328, 0.0], [-9.228, 5.328, 0.0], [0.0, 0.0, 46.886]], "sites_fractional": [["Si", 0.0048, 0.5036, 0.581], ["Si", 0.1674, 0.8411, 0.5801], ["Si", 0.0041, 0.0062, 0.5843], ["Si", 0.1685, 0.3361, 0.584], ["Si", 0.3331, 0.6795, 0.5853], ["Si", 0.3345, 0.1718, 0.583], ["Si", 0.4975, 0.5117, 0.5862], ["Si", 0.6842, 0.8453, 0.5903], ["Si", 0.5001, 0.0057, 0.5841], ["Si", 0.6606, 0.3317, 0.5849], ["Si", 0.839, 0.6656, 0.5857], ["Si", 0.8397, 0.1786, 0.5855], ["C", 0.1692, 0.6738, 0.5689], ["C", 0.3371, 0.0073, 0.5691], ["C", 0.1689, 0.1706, 0.5698], ["C", 0.3316, 0.5087, 0.5719], ["C", 0.5084, 0.8397, 0.5737], ["C", 0.4997, 0.3424, 0.5717], ["C", 0.6723, 0.6729, 0.5741], ["C", 0.838, 0.0092, 0.5725], ["C", 0.6682, 0.1699, 0.5714], ["C", 0.8316, 0.4981, 0.571], ["C", 0.9971, 0.8362, 0.5705], ["C", 0.0042, 0.3367, 0.5699], ["Si", 0.1677, 0.6676, 0.5297], ["Si", 0.3344, 0.0016, 0.5298], ["Si", 0.1668, 0.1671, 0.5303], ["Si", 0.3329, 0.5017, 0.5313], ["Si", 0.5026, 0.8343, 0.5321], ["Si", 0.5001, 0.3356, 0.5311], ["Si", 0.6678, 0.6683, 0.5322], ["Si", 0.8333, 0.0012, 0.5317], ["Si", 0.667, 0.1669, 0.531], ["Si", 0.8321, 0.4994, 0.5308], ["Si", 0.9984, 0.8335, 0.5305], ["Si", 0.0006, 0.333, 0.5303], ["C", 0.1667, 0.5, 0.5175], ["C", 0.3333, 0.8333, 0.5175], ["C", 0.1667, 1.0, 0.5175], ["C", 0.3333, 0.3333, 0.5175], ["C", 0.5, 0.6667, 0.5175], ["C", 0.5, 0.1667, 0.5175], ["C", 0.6667, 0.5, 0.5175], ["C", 0.8333, 0.8333, 0.5175], ["C", 0.6667, 1.0, 0.5175], ["C", 0.8333, 0.3333, 0.5175], ["C", 0.0, 0.6667, 0.5175], ["C", 0.0, 0.1667, 0.5175], ["Si", 0.1667, 0.5, 0.4771], ["Si", 0.3333, 0.8333, 0.4771], ["Si", 0.1667, 1.0, 0.4771], ["Si", 0.3333, 0.3333, 0.4771], ["Si", 0.5, 0.6667, 0.4771], ["Si", 0.5, 0.1667, 0.4771], ["Si", 0.6667, 0.5, 0.4771], ["Si", 0.8333, 0.8333, 0.4771], ["Si", 0.6667, 1.0, 0.4771], ["Si", 0.8333, 0.3333, 0.4771], ["Si", 0.0, 0.6667, 0.4771], ["Si", 0.0, 0.1667, 0.4771], ["C", 0.1667, 0.6667, 0.4636], ["C", 0.3333, 0.0, 0.4636], ["C", 0.1667, 0.1667, 0.4636], ["C", 0.3333, 0.5, 0.4636], ["C", 0.5, 0.8333, 0.4636], ["C", 0.5, 0.3333, 0.4636], ["C", 0.6667, 0.6667, 0.4636], ["C", 0.8333, 0.0, 0.4636], ["C", 0.6667, 0.1667, 0.4636], ["C", 0.8333, 0.5, 0.4636], ["C", 0.0, 0.8333, 0.4636], ["C", 0.0, 0.3333, 0.4636], ["Si", 0.1667, 0.6667, 0.4234], ["Si", 0.3333, 0.0, 0.4234], ["Si", 0.1667, 0.1667, 0.4234], ["Si", 0.3333, 0.5, 0.4234], ["Si", 0.5, 0.8333, 0.4234], ["Si", 0.5, 0.3333, 0.4234], ["Si", 0.6667, 0.6667, 0.4234], ["Si", 0.8333, 0.0, 0.4234], ["Si", 0.6667, 0.1667, 0.4234], ["Si", 0.8333, 0.5, 0.4234], ["Si", 0.0, 0.8333, 0.4234], ["Si", 0.0, 0.3333, 0.4234], ["C", 1.0, 0.5, 0.4101], ["C", 0.1667, 0.8333, 0.4101], ["C", 0.0, 0.0, 0.4101], ["C", 0.1667, 0.3333, 0.4101], ["C", 0.3333, 0.6667, 0.4101], ["C", 0.3333, 0.1667, 0.4101], ["C", 0.5, 0.5, 0.4101], ["C", 0.6667, 0.8333, 0.4101], ["C", 0.5, 1.0, 0.4101], ["C", 0.6667, 0.3333, 0.4101], ["C", 0.8333, 0.6667, 0.4101], ["C", 0.8333, 0.1667, 0.4101], ["Si", 1.0, 0.5, 0.3697], ["Si", 0.1667, 0.8333, 0.3697], ["Si", 0.0, 0.0, 0.3697], ["Si", 0.1667, 0.3333, 0.3697], ["Si", 0.3333, 0.6667, 0.3697], ["Si", 0.3333, 0.1667, 0.3697], ["Si", 0.5, 0.5, 0.3697], ["Si", 0.6667, 0.8333, 0.3697], ["Si", 0.5, 1.0, 0.3697], ["Si", 0.6667, 0.3333, 0.3697], ["Si", 0.8333, 0.6667, 0.3697], ["Si", 0.8333, 0.1667, 0.3697], ["C", 0.1667, 0.6667, 0.3562], ["C", 0.3333, 0.0, 0.3562], ["C", 0.1667, 0.1667, 0.3562], ["C", 0.3333, 0.5, 0.3562], ["C", 0.5, 0.8333, 0.3562], ["C", 0.5, 0.3333, 0.3562], ["C", 0.6667, 0.6667, 0.3562], ["C", 0.8333, 0.0, 0.3562], ["C", 0.6667, 0.1667, 0.3562], ["C", 0.8333, 0.5, 0.3562], ["C", 0.0, 0.8333, 0.3562], ["C", 0.0, 0.3333, 0.3562], ["H", 0.1667, 0.6667, 0.3334], ["H", 0.3333, 0.0, 0.3334], ["H", 0.1667, 0.1667, 0.3334], ["H", 0.3333, 0.5, 0.3334], ["H", 0.5, 0.8333, 0.3334], ["H", 0.5, 0.3333, 0.3334], ["H", 0.6667, 0.6667, 0.3334], ["H", 0.8333, 0.0, 0.3334], ["H", 0.6667, 0.1667, 0.3334], ["H", 0.8333, 0.5, 0.3334], ["H", 0.0, 0.8333, 0.3334], ["H", 0.0, 0.3333, 0.3334], ["Si", 0.0037, 0.4971, 0.0027], ["Si", 0.1683, 0.8312, 0.0013], ["Si", 0.9957, 0.9956, 0.002], ["Si", 0.1687, 0.3372, 0.001], ["Si", 0.3343, 0.6681, 0.0008], ["Si", 0.3249, 0.1643, 0.9967], ["Si", 0.5031, 0.501, 0.9991], ["Si", 0.6661, 0.833, 0.9996], ["Si", 0.4987, 0.9982, 0.9994], ["Si", 0.6749, 0.3341, 0.9972], ["Si", 0.8403, 0.6611, 0.9951], ["Si", 0.8364, 0.1649, 0.0014], ["C", 0.1687, 0.6662, 0.015], ["C", 0.3334, 0.0032, 0.0127], ["C", 0.1647, 0.166, 0.0134], ["C", 0.3378, 0.5028, 0.0138], ["C", 0.5009, 0.834, 0.0139], ["C", 0.4997, 0.3297, 0.0104], ["C", 0.6725, 0.6661, 0.0109], ["C", 0.8309, 0.9964, 0.0146], ["C", 0.6665, 0.165, 0.0124], ["C", 0.8349, 0.4994, 0.0131], ["C", 0.9994, 0.8284, 0.0127], ["C", 0.0019, 0.3306, 0.0152], ["Si", 0.1672, 0.6668, 0.0544], ["Si", 0.3336, 0.0016, 0.0532], ["Si", 0.1668, 0.1666, 0.0536], ["Si", 0.3345, 0.5009, 0.0537], ["Si", 0.5003, 0.8336, 0.0537], ["Si", 0.4997, 0.332, 0.0522], ["Si", 0.6684, 0.6663, 0.0525], ["Si", 0.8324, 0.9992, 0.0542], ["Si", 0.6661, 0.1665, 0.0531], ["Si", 0.8329, 0.5005, 0.0532], ["Si", 0.999, 0.8311, 0.0533], ["Si", 0.0004, 0.3326, 0.0545], ["C", 0.1667, 0.5, 0.067], ["C", 0.3333, 0.8333, 0.067], ["C", 0.1667, 1.0, 0.067], ["C", 0.3333, 0.3333, 0.067], ["C", 0.5, 0.6667, 0.067], ["C", 0.5, 0.1667, 0.067], ["C", 0.6667, 0.5, 0.067], ["C", 0.8333, 0.8333, 0.067], ["C", 0.6667, 1.0, 0.067], ["C", 0.8333, 0.3333, 0.067], ["C", 0.0, 0.6667, 0.067], ["C", 0.0, 0.1667, 0.067], ["Si", 0.1667, 0.5, 0.1074], ["Si", 0.3333, 0.8333, 0.1074], ["Si", 0.1667, 1.0, 0.1074], ["Si", 0.3333, 0.3333, 0.1074], ["Si", 0.5, 0.6667, 0.1074], ["Si", 0.5, 0.1667, 0.1074], ["Si", 0.6667, 0.5, 0.1074], ["Si", 0.8333, 0.8333, 0.1074], ["Si", 0.6667, 1.0, 0.1074], ["Si", 0.8333, 0.3333, 0.1074], ["Si", 0.0, 0.6667, 0.1074], ["Si", 0.0, 0.1667, 0.1074], ["C", 0.1667, 0.6667, 0.1209], ["C", 0.3333, 0.0, 0.1209], ["C", 0.1667, 0.1667, 0.1209], ["C", 0.3333, 0.5, 0.1209], ["C", 0.5, 0.8333, 0.1209], ["C", 0.5, 0.3333, 0.1209], ["C", 0.6667, 0.6667, 0.1209], ["C", 0.8333, 0.0, 0.1209], ["C", 0.6667, 0.1667, 0.1209], ["C", 0.8333, 0.5, 0.1209], ["C", 0.0, 0.8333, 0.1209], ["C", 0.0, 0.3333, 0.1209], ["Si", 0.1667, 0.6667, 0.1611], ["Si", 0.3333, 0.0, 0.1611], ["Si", 0.1667, 0.1667, 0.1611], ["Si", 0.3333, 0.5, 0.1611], ["Si", 0.5, 0.8333, 0.1611], ["Si", 0.5, 0.3333, 0.1611], ["Si", 0.6667, 0.6667, 0.1611], ["Si", 0.8333, 0.0, 0.1611], ["Si", 0.6667, 0.1667, 0.1611], ["Si", 0.8333, 0.5, 0.1611], ["Si", 0.0, 0.8333, 0.1611], ["Si", 0.0, 0.3333, 0.1611], ["C", 1.0, 0.5, 0.1744], ["C", 0.1667, 0.8333, 0.1744], ["C", 0.0, 0.0, 0.1744], ["C", 0.1667, 0.3333, 0.1744], ["C", 0.3333, 0.6667, 0.1744], ["C", 0.3333, 0.1667, 0.1744], ["C", 0.5, 0.5, 0.1744], ["C", 0.6667, 0.8333, 0.1744], ["C", 0.5, 1.0, 0.1744], ["C", 0.6667, 0.3333, 0.1744], ["C", 0.8333, 0.6667, 0.1744], ["C", 0.8333, 0.1667, 0.1744], ["Si", 1.0, 0.5, 0.2148], ["Si", 0.1667, 0.8333, 0.2148], ["Si", 0.0, 0.0, 0.2148], ["Si", 0.1667, 0.3333, 0.2148], ["Si", 0.3333, 0.6667, 0.2148], ["Si", 0.3333, 0.1667, 0.2148], ["Si", 0.5, 0.5, 0.2148], ["Si", 0.6667, 0.8333, 0.2148], ["Si", 0.5, 1.0, 0.2148], ["Si", 0.6667, 0.3333, 0.2148], ["Si", 0.8333, 0.6667, 0.2148], ["Si", 0.8333, 0.1667, 0.2148], ["C", 0.1667, 0.6667, 0.2283], ["C", 0.3333, 0.0, 0.2283], ["C", 0.1667, 0.1667, 0.2283], ["C", 0.3333, 0.5, 0.2283], ["C", 0.5, 0.8333, 0.2283], ["C", 0.5, 0.3333, 0.2283], ["C", 0.6667, 0.6667, 0.2283], ["C", 0.8333, 0.0, 0.2283], ["C", 0.6667, 0.1667, 0.2283], ["C", 0.8333, 0.5, 0.2283], ["C", 0.0, 0.8333, 0.2283], ["C", 0.0, 0.3333, 0.2283], ["H", 0.1667, 0.6667, 0.2511], ["H", 0.3333, 0.0, 0.2511], ["H", 0.1667, 0.1667, 0.2511], ["H", 0.3333, 0.5, 0.2511], ["H", 0.5, 0.8333, 0.2511], ["H", 0.5, 0.3333, 0.2511], ["H", 0.6667, 0.6667, 0.2511], ["H", 0.8333, 0.0, 0.2511], ["H", 0.6667, 0.1667, 0.2511], ["H", 0.8333, 0.5, 0.2511], ["H", 0.0, 0.8333, 0.2511], ["H", 0.0, 0.3333, 0.2511], ["O", 0.4194, 0.547, 0.8054], ["Si", 0.0121, 0.2044, 0.7614], ["Ge", 0.1225, 0.1633, 0.8357], ["Si", 0.9968, 0.8232, 0.765], ["Ge", 0.5526, 0.3921, 0.6941], ["O", 0.4713, 0.0058, 0.619], ["O", 0.9092, 0.5622, 0.8349], ["O", 0.0862, 0.9083, 0.9208], ["O", 0.846, 0.6352, 0.8934], ["O", 0.2135, 0.9771, 0.7092], ["O", 0.1698, 0.3194, 0.6189], ["Ge", 0.9757, 0.3236, 0.7086], ["O", 0.7072, 0.3443, 0.9631], ["O", 0.9412, 0.2967, 0.7755], ["Si", 0.2414, 0.1459, 0.783], ["Ge", 0.6744, 0.8551, 0.9287], ["Ge", 0.1497, 0.2787, 0.8944], ["O", 0.5453, 0.7437, 0.6604], ["O", 0.0184, 0.6863, 0.7038], ["Si", 0.8035, 0.3092, 0.7634], ["O", 0.3111, 0.7527, 0.6992], ["O", 0.6557, 0.8336, 0.9654], ["O", 0.714, 0.502, 0.7124], ["N", 0.3347, 0.392, 0.9099], ["N", 0.1787, 0.2713, 0.7785], ["Ge", 0.7339, 0.8476, 0.6657], ["O", 0.0207, 0.5054, 0.6151], ["O", 0.3321, 0.6889, 0.966], ["O", 0.2539, 0.1403, 0.8177], ["O", 0.6731, 0.1357, 0.6599], ["O", 0.872, 0.3355, 0.9201], ["Si", 0.5479, 0.5992, 0.8286], ["O", 0.8269, 0.746, 0.6728], ["Ge", 0.3056, 0.1472, 0.6925], ["N", 0.0349, 0.1662, 0.9227], ["N", 0.8836, 0.7987, 0.737], ["O", 0.7144, 0.027, 0.9172], ["O", 0.4333, 0.6293, 0.7145], ["O", 0.1706, 0.8501, 0.6143], ["O", 0.3889, 0.3039, 0.7149], ["Ge", 0.8698, 0.1786, 0.9312], ["O", 0.2407, 0.5749, 0.8899], ["Si", 0.4647, 0.5741, 0.6531], ["Ge", 0.233, 0.7257, 0.7818], ["Ge", 0.107, 0.0569, 0.9409], ["N", 0.7646, 0.9584, 0.6967], ["O", 0.1569, 0.3432, 0.8345], ["O", 0.4734, 0.9737, 0.9644], ["O", 0.9513, 0.2607, 0.6736], ["Si", 0.8342, 0.259, 0.6517], ["O", 0.1367, 0.7349, 0.872], ["O", 0.1447, 0.1427, 0.8715], ["O", 0.842, 0.4178, 0.6586], ["Si", 0.2876, 0.5865, 0.6962], ["O", 0.1737, 0.1552, 0.6705], ["O", 0.7342, 0.8684, 0.6238], ["O", 0.6354, 0.3074, 0.6193], ["Ge", 0.192, 0.8187, 0.6915], ["O", 0.3109, 0.8155, 0.9185], ["O", 0.1884, 0.8322, 0.9667], ["O", 0.1251, 0.4957, 0.7077], ["O", 0.0151, 0.4841, 0.9689], ["Ge", 0.4049, 0.5724, 0.8935], ["O", 0.8315, 0.3209, 0.7286], ["Ge", 0.796, 0.9133, 0.7319], ["Ge", 0.5366, 0.1574, 0.644], ["O", 0.1862, 0.3584, 0.9665], ["O", 0.9455, 0.0478, 0.8209], ["O", 0.1189, 0.6904, 0.6559], ["O", 0.323, 0.7135, 0.6197], ["O", 0.8589, 0.6513, 0.6205], ["O", 0.8572, 0.2119, 0.6197], ["O", 0.8078, 0.4552, 0.7773], ["Ge", 0.8574, 0.8609, 0.8238], ["O", 0.635, 0.513, 0.8198], ["O", 0.3867, 0.1605, 0.7684], ["O", 0.3177, 0.9271, 0.6619], ["O", 0.3605, 0.9056, 0.793], ["O", 0.5161, 0.7237, 0.9128], ["O", 0.0815, 0.7321, 0.7672], ["Ge", 0.9475, 0.5752, 0.6394], ["O", 0.3166, 0.6733, 0.7571], ["O", 0.0468, 0.2347, 0.7276], ["N", 0.8579, 0.6372, 0.9578], ["N", 0.4795, 0.2164, 0.6747], ["Ge", 0.2297, 0.439, 0.8021], ["O", 0.0377, 0.6127, 0.9214], ["Si", 0.2647, 0.8116, 0.6357], ["O", 0.9765, 0.9771, 0.9676], ["Ge", 0.8849, 0.4737, 0.9451], ["O", 0.4754, 0.5332, 0.6199], ["O", 0.6498, 0.1721, 0.7733], ["O", 0.629, 0.831, 0.7509], ["Ge", 0.1735, 0.1698, 0.6342], ["O", 0.8155, 0.8371, 0.9168], ["Ge", 0.4641, 0.7862, 0.7352], ["Si", 0.3272, 0.829, 0.9525], ["O", 0.8792, 0.7503, 0.7944], ["O", 0.8883, 0.035, 0.7612], ["O", 0.6705, 0.774, 0.8264], ["Ge", 0.9595, 0.6865, 0.8639], ["O", 0.3019, 0.5189, 0.6658], ["O", 0.1073, 0.9901, 0.7725], ["O", 0.482, 0.567, 0.8606], ["O", 0.4929, 0.4965, 0.9639], ["Ge", 0.9115, 0.7479, 0.9253], ["Ge", 0.8027, 0.5525, 0.8062], ["Ge", 0.3336, 0.3587, 0.9483], ["O", 0.0244, 0.0184, 0.6191], ["Ge", 0.4652, 0.0466, 0.7677], ["O", 0.8449, 0.1589, 0.9676], ["Ge", 0.8537, 0.6844, 0.7061], ["Si", 0.1786, 0.6802, 0.9012], ["N", 0.2931, 0.172, 0.9583], ["O", 0.3276, 0.1719, 0.6183], ["O", 0.167, 0.5667, 0.803], ["O", 0.4594, 0.9554, 0.7362], ["O", 0.5487, 0.5048, 0.6685], ["O", 0.9597, 0.8398, 0.8499]]}, "structure_after_r2scan": {"lattice_angstrom": [[9.228, 5.328, 0.0], [-9.228, 5.328, 0.0], [0.0, 0.0, 46.886]], "sites_fractional": [["Si", 0.0028, 0.5005, 0.581], ["Si", 0.1659, 0.8378, 0.5806], ["Si", 0.0014, 0.0021, 0.5842], ["Si", 0.1662, 0.3326, 0.584], ["Si", 0.3309, 0.675, 0.5851], ["Si", 0.3324, 0.1685, 0.583], ["Si", 0.4954, 0.5072, 0.5862], ["Si", 0.6802, 0.8408, 0.5904], ["Si", 0.4977, 0.0023, 0.584], ["Si", 0.6593, 0.3288, 0.5849], ["Si", 0.8365, 0.662, 0.5856], ["Si", 0.837, 0.1748, 0.5853], ["C", 0.1673, 0.6708, 0.5691], ["C", 0.3347, 0.0041, 0.5693], ["C", 0.1668, 0.1675, 0.5699], ["C", 0.3301, 0.5051, 0.572], ["C", 0.506, 0.8364, 0.5738], ["C", 0.4983, 0.3393, 0.5719], ["C", 0.67, 0.6697, 0.5743], ["C", 0.8353, 0.0052, 0.5728], ["C", 0.6663, 0.167, 0.5714], ["C", 0.83, 0.4954, 0.571], ["C", 0.9958, 0.8329, 0.5707], ["C", 0.0022, 0.3338, 0.57], ["Si", 0.1674, 0.6672, 0.5298], ["Si", 0.3339, 0.0011, 0.5299], ["Si", 0.1665, 0.1666, 0.5303], ["Si", 0.3324, 0.501, 0.5312], ["Si", 0.5022, 0.8338, 0.532], ["Si", 0.4998, 0.335, 0.5312], ["Si", 0.6674, 0.6677, 0.5322], ["Si", 0.8329, 0.0006, 0.5317], ["Si", 0.6668, 0.1665, 0.531], ["Si", 0.8317, 0.4987, 0.5308], ["Si", 0.9983, 0.8329, 0.5306], ["Si", 0.0004, 0.3326, 0.5303], ["C", 0.1667, 0.5, 0.5175], ["C", 0.3333, 0.8333, 0.5175], ["C", 0.1667, 1.0, 0.5175], ["C", 0.3333, 0.3333, 0.5175], ["C", 0.5, 0.6667, 0.5175], ["C", 0.5, 0.1667, 0.5175], ["C", 0.6667, 0.5, 0.5175], ["C", 0.8333, 0.8333, 0.5175], ["C", 0.6667, 1.0, 0.5175], ["C", 0.8333, 0.3333, 0.5175], ["C", 0.0, 0.6667, 0.5175], ["C", 0.0, 0.1667, 0.5175], ["Si", 0.1667, 0.5, 0.4771], ["Si", 0.3333, 0.8333, 0.4771], ["Si", 0.1667, 1.0, 0.4771], ["Si", 0.3333, 0.3333, 0.4771], ["Si", 0.5, 0.6667, 0.4771], ["Si", 0.5, 0.1667, 0.4771], ["Si", 0.6667, 0.5, 0.4771], ["Si", 0.8333, 0.8333, 0.4771], ["Si", 0.6667, 1.0, 0.4771], ["Si", 0.8333, 0.3333, 0.4771], ["Si", 0.0, 0.6667, 0.4771], ["Si", 0.0, 0.1667, 0.4771], ["C", 0.1667, 0.6667, 0.4636], ["C", 0.3333, 0.0, 0.4636], ["C", 0.1667, 0.1667, 0.4636], ["C", 0.3333, 0.5, 0.4636], ["C", 0.5, 0.8333, 0.4636], ["C", 0.5, 0.3333, 0.4636], ["C", 0.6667, 0.6667, 0.4636], ["C", 0.8333, 0.0, 0.4636], ["C", 0.6667, 0.1667, 0.4636], ["C", 0.8333, 0.5, 0.4636], ["C", 0.0, 0.8333, 0.4636], ["C", 0.0, 0.3333, 0.4636], ["Si", 0.1667, 0.6667, 0.4234], ["Si", 0.3333, 0.0, 0.4234], ["Si", 0.1667, 0.1667, 0.4234], ["Si", 0.3333, 0.5, 0.4234], ["Si", 0.5, 0.8333, 0.4234], ["Si", 0.5, 0.3333, 0.4234], ["Si", 0.6667, 0.6667, 0.4234], ["Si", 0.8333, 0.0, 0.4234], ["Si", 0.6667, 0.1667, 0.4234], ["Si", 0.8333, 0.5, 0.4234], ["Si", 0.0, 0.8333, 0.4234], ["Si", 0.0, 0.3333, 0.4234], ["C", 1.0, 0.5, 0.4101], ["C", 0.1667, 0.8333, 0.4101], ["C", 0.0, 0.0, 0.4101], ["C", 0.1667, 0.3333, 0.4101], ["C", 0.3333, 0.6667, 0.4101], ["C", 0.3333, 0.1667, 0.4101], ["C", 0.5, 0.5, 0.4101], ["C", 0.6667, 0.8333, 0.4101], ["C", 0.5, 1.0, 0.4101], ["C", 0.6667, 0.3333, 0.4101], ["C", 0.8333, 0.6667, 0.4101], ["C", 0.8333, 0.1667, 0.4101], ["Si", 1.0, 0.5, 0.3697], ["Si", 0.1667, 0.8333, 0.3697], ["Si", 0.0, 0.0, 0.3697], ["Si", 0.1667, 0.3333, 0.3697], ["Si", 0.3333, 0.6667, 0.3697], ["Si", 0.3333, 0.1667, 0.3697], ["Si", 0.5, 0.5, 0.3697], ["Si", 0.6667, 0.8333, 0.3697], ["Si", 0.5, 1.0, 0.3697], ["Si", 0.6667, 0.3333, 0.3697], ["Si", 0.8333, 0.6667, 0.3697], ["Si", 0.8333, 0.1667, 0.3697], ["C", 0.1667, 0.6667, 0.3562], ["C", 0.3333, 0.0, 0.3562], ["C", 0.1667, 0.1667, 0.3562], ["C", 0.3333, 0.5, 0.3562], ["C", 0.5, 0.8333, 0.3562], ["C", 0.5, 0.3333, 0.3562], ["C", 0.6667, 0.6667, 0.3562], ["C", 0.8333, 0.0, 0.3562], ["C", 0.6667, 0.1667, 0.3562], ["C", 0.8333, 0.5, 0.3562], ["C", 0.0, 0.8333, 0.3562], ["C", 0.0, 0.3333, 0.3562], ["H", 0.1667, 0.6667, 0.3334], ["H", 0.3333, 0.0, 0.3334], ["H", 0.1667, 0.1667, 0.3334], ["H", 0.3333, 0.5, 0.3334], ["H", 0.5, 0.8333, 0.3334], ["H", 0.5, 0.3333, 0.3334], ["H", 0.6667, 0.6667, 0.3334], ["H", 0.8333, 0.0, 0.3334], ["H", 0.6667, 0.1667, 0.3334], ["H", 0.8333, 0.5, 0.3334], ["H", 0.0, 0.8333, 0.3334], ["H", 0.0, 0.3333, 0.3334], ["Si", 0.0024, 0.4955, 0.0027], ["Si", 0.1671, 0.8297, 0.0014], ["Si", 0.9939, 0.9938, 0.0023], ["Si", 0.1665, 0.3354, 0.0013], ["Si", 0.3327, 0.6666, 0.0009], ["Si", 0.324, 0.1619, 0.9975], ["Si", 0.5013, 0.4996, 0.9993], ["Si", 0.6643, 0.8311, 0.9998], ["Si", 0.4975, 0.9962, 0.9994], ["Si", 0.6731, 0.3321, 0.9977], ["Si", 0.8381, 0.6594, 0.9957], ["Si", 0.8349, 0.1634, 0.0015], ["C", 0.167, 0.6646, 0.0149], ["C", 0.3327, 0.0013, 0.0128], ["C", 0.1632, 0.1644, 0.0133], ["C", 0.3362, 0.5013, 0.0136], ["C", 0.4998, 0.8323, 0.0138], ["C", 0.499, 0.3288, 0.0104], ["C", 0.6707, 0.6647, 0.0109], ["C", 0.8294, 0.9949, 0.0145], ["C", 0.6652, 0.1633, 0.0123], ["C", 0.8337, 0.4977, 0.0132], ["C", 0.9987, 0.8276, 0.0128], ["C", 0.0002, 0.3291, 0.0152], ["Si", 0.1668, 0.6664, 0.0544], ["Si", 0.3335, 0.0013, 0.0534], ["Si", 0.1663, 0.1663, 0.0537], ["Si", 0.3341, 0.5009, 0.0538], ["Si", 0.5001, 0.8333, 0.0537], ["Si", 0.4995, 0.3316, 0.0525], ["Si", 0.668, 0.6661, 0.0526], ["Si", 0.8321, 0.9988, 0.0542], ["Si", 0.6659, 0.1659, 0.0531], ["Si", 0.8329, 0.5002, 0.0533], ["Si", 0.9989, 0.8309, 0.0534], ["Si", 0.0001, 0.3322, 0.0545], ["C", 0.1667, 0.5, 0.067], ["C", 0.3333, 0.8333, 0.067], ["C", 0.1667, 1.0, 0.067], ["C", 0.3333, 0.3333, 0.067], ["C", 0.5, 0.6667, 0.067], ["C", 0.5, 0.1667, 0.067], ["C", 0.6667, 0.5, 0.067], ["C", 0.8333, 0.8333, 0.067], ["C", 0.6667, 1.0, 0.067], ["C", 0.8333, 0.3333, 0.067], ["C", 0.0, 0.6667, 0.067], ["C", 0.0, 0.1667, 0.067], ["Si", 0.1667, 0.5, 0.1074], ["Si", 0.3333, 0.8333, 0.1074], ["Si", 0.1667, 1.0, 0.1074], ["Si", 0.3333, 0.3333, 0.1074], ["Si", 0.5, 0.6667, 0.1074], ["Si", 0.5, 0.1667, 0.1074], ["Si", 0.6667, 0.5, 0.1074], ["Si", 0.8333, 0.8333, 0.1074], ["Si", 0.6667, 1.0, 0.1074], ["Si", 0.8333, 0.3333, 0.1074], ["Si", 0.0, 0.6667, 0.1074], ["Si", 0.0, 0.1667, 0.1074], ["C", 0.1667, 0.6667, 0.1209], ["C", 0.3333, 0.0, 0.1209], ["C", 0.1667, 0.1667, 0.1209], ["C", 0.3333, 0.5, 0.1209], ["C", 0.5, 0.8333, 0.1209], ["C", 0.5, 0.3333, 0.1209], ["C", 0.6667, 0.6667, 0.1209], ["C", 0.8333, 0.0, 0.1209], ["C", 0.6667, 0.1667, 0.1209], ["C", 0.8333, 0.5, 0.1209], ["C", 0.0, 0.8333, 0.1209], ["C", 0.0, 0.3333, 0.1209], ["Si", 0.1667, 0.6667, 0.1611], ["Si", 0.3333, 0.0, 0.1611], ["Si", 0.1667, 0.1667, 0.1611], ["Si", 0.3333, 0.5, 0.1611], ["Si", 0.5, 0.8333, 0.1611], ["Si", 0.5, 0.3333, 0.1611], ["Si", 0.6667, 0.6667, 0.1611], ["Si", 0.8333, 0.0, 0.1611], ["Si", 0.6667, 0.1667, 0.1611], ["Si", 0.8333, 0.5, 0.1611], ["Si", 0.0, 0.8333, 0.1611], ["Si", 0.0, 0.3333, 0.1611], ["C", 1.0, 0.5, 0.1744], ["C", 0.1667, 0.8333, 0.1744], ["C", 0.0, 0.0, 0.1744], ["C", 0.1667, 0.3333, 0.1744], ["C", 0.3333, 0.6667, 0.1744], ["C", 0.3333, 0.1667, 0.1744], ["C", 0.5, 0.5, 0.1744], ["C", 0.6667, 0.8333, 0.1744], ["C", 0.5, 1.0, 0.1744], ["C", 0.6667, 0.3333, 0.1744], ["C", 0.8333, 0.6667, 0.1744], ["C", 0.8333, 0.1667, 0.1744], ["Si", 1.0, 0.5, 0.2148], ["Si", 0.1667, 0.8333, 0.2148], ["Si", 0.0, 0.0, 0.2148], ["Si", 0.1667, 0.3333, 0.2148], ["Si", 0.3333, 0.6667, 0.2148], ["Si", 0.3333, 0.1667, 0.2148], ["Si", 0.5, 0.5, 0.2148], ["Si", 0.6667, 0.8333, 0.2148], ["Si", 0.5, 1.0, 0.2148], ["Si", 0.6667, 0.3333, 0.2148], ["Si", 0.8333, 0.6667, 0.2148], ["Si", 0.8333, 0.1667, 0.2148], ["C", 0.1667, 0.6667, 0.2283], ["C", 0.3333, 0.0, 0.2283], ["C", 0.1667, 0.1667, 0.2283], ["C", 0.3333, 0.5, 0.2283], ["C", 0.5, 0.8333, 0.2283], ["C", 0.5, 0.3333, 0.2283], ["C", 0.6667, 0.6667, 0.2283], ["C", 0.8333, 0.0, 0.2283], ["C", 0.6667, 0.1667, 0.2283], ["C", 0.8333, 0.5, 0.2283], ["C", 0.0, 0.8333, 0.2283], ["C", 0.0, 0.3333, 0.2283], ["H", 0.1667, 0.6667, 0.2511], ["H", 0.3333, 0.0, 0.2511], ["H", 0.1667, 0.1667, 0.2511], ["H", 0.3333, 0.5, 0.2511], ["H", 0.5, 0.8333, 0.2511], ["H", 0.5, 0.3333, 0.2511], ["H", 0.6667, 0.6667, 0.2511], ["H", 0.8333, 0.0, 0.2511], ["H", 0.6667, 0.1667, 0.2511], ["H", 0.8333, 0.5, 0.2511], ["H", 0.0, 0.8333, 0.2511], ["H", 0.0, 0.3333, 0.2511], ["O", 0.4014, 0.5223, 0.8054], ["Si", 0.9889, 0.1768, 0.7624], ["Ge", 0.1056, 0.1447, 0.8345], ["Si", 0.9769, 0.7974, 0.7648], ["Ge", 0.5388, 0.3732, 0.6944], ["O", 0.4705, 0.0023, 0.6189], ["O", 0.8926, 0.5424, 0.8359], ["O", 0.0822, 0.9035, 0.9205], ["O", 0.8358, 0.6237, 0.8938], ["O", 0.1984, 0.9566, 0.7078], ["O", 0.1656, 0.3132, 0.619], ["Ge", 0.9576, 0.2976, 0.709], ["O", 0.7037, 0.3405, 0.9633], ["O", 0.9191, 0.2687, 0.7771], ["Si", 0.2217, 0.1193, 0.7832], ["Ge", 0.6729, 0.8502, 0.9288], ["Ge", 0.1596, 0.2559, 0.8962], ["O", 0.5342, 0.7275, 0.6614], ["O", 0.0077, 0.6696, 0.7049], ["Si", 0.7837, 0.283, 0.7642], ["O", 0.295, 0.7262, 0.701], ["O", 0.6515, 0.828, 0.9653], ["O", 0.7021, 0.4823, 0.7122], ["N", 0.3336, 0.3886, 0.9102], ["N", 0.1553, 0.243, 0.7801], ["Ge", 0.7236, 0.8335, 0.6652], ["O", 0.0161, 0.5003, 0.6153], ["O", 0.3289, 0.6868, 0.9659], ["O", 0.2334, 0.1125, 0.8179], ["O", 0.6669, 0.1275, 0.6602], ["O", 0.8704, 0.3333, 0.9201], ["Si", 0.5313, 0.5797, 0.8284], ["O", 0.8155, 0.7285, 0.6727], ["Ge", 0.2945, 0.1276, 0.6916], ["N", 0.0305, 0.1594, 0.9226], ["N", 0.8633, 0.7736, 0.7373], ["O", 0.7133, 0.0225, 0.9171], ["O", 0.4115, 0.5963, 0.7154], ["O", 0.1694, 0.8435, 0.615], ["O", 0.3774, 0.2786, 0.7156], ["Ge", 0.8662, 0.1759, 0.9313], ["O", 0.2312, 0.565, 0.8913], ["Si", 0.4533, 0.5591, 0.6531], ["Ge", 0.2143, 0.7019, 0.7818], ["Ge", 0.1053, 0.0479, 0.942], ["N", 0.7559, 0.9419, 0.6966], ["O", 0.141, 0.3244, 0.835], ["O", 0.4708, 0.9713, 0.9643], ["O", 0.9393, 0.2389, 0.674], ["Si", 0.8285, 0.247, 0.6517], ["O", 0.127, 0.7234, 0.8718], ["O", 0.1421, 0.1344, 0.8705], ["O", 0.8409, 0.4073, 0.6594], ["Si", 0.27, 0.5583, 0.6963], ["O", 0.1665, 0.1443, 0.6702], ["O", 0.7254, 0.8601, 0.6246], ["O", 0.6356, 0.3048, 0.6196], ["Ge", 0.1811, 0.798, 0.6911], ["O", 0.3058, 0.8108, 0.9184], ["O", 0.1871, 0.8321, 0.9667], ["O", 0.1074, 0.4695, 0.708], ["O", 0.0116, 0.4807, 0.9689], ["Ge", 0.3989, 0.5691, 0.8935], ["O", 0.8152, 0.296, 0.7297], ["Ge", 0.7766, 0.8897, 0.7316], ["Ge", 0.5341, 0.1519, 0.6432], ["O", 0.1826, 0.3549, 0.9665], ["O", 0.9252, 0.0278, 0.8224], ["O", 0.1084, 0.6792, 0.6563], ["O", 0.3189, 0.7036, 0.6199], ["O", 0.8526, 0.6438, 0.6206], ["O", 0.8525, 0.2035, 0.6198], ["O", 0.7874, 0.4278, 0.7788], ["Ge", 0.8401, 0.8398, 0.8235], ["O", 0.6195, 0.4934, 0.8209], ["O", 0.3675, 0.1352, 0.769], ["O", 0.3179, 0.906, 0.6631], ["O", 0.3395, 0.881, 0.7936], ["O", 0.5139, 0.7215, 0.912], ["O", 0.06, 0.705, 0.7681], ["Ge", 0.9369, 0.5636, 0.6393], ["O", 0.2992, 0.6474, 0.7581], ["O", 0.028, 0.2106, 0.7289], ["N", 0.8547, 0.6331, 0.9581], ["N", 0.4692, 0.2017, 0.674], ["Ge", 0.2117, 0.4175, 0.802], ["O", 0.031, 0.6121, 0.9217], ["Si", 0.2576, 0.7972, 0.6361], ["O", 0.9725, 0.9731, 0.9678], ["Ge", 0.8788, 0.4691, 0.9458], ["O", 0.4723, 0.5242, 0.6201], ["O", 0.6294, 0.146, 0.7739], ["O", 0.6074, 0.8093, 0.7498], ["Ge", 0.1684, 0.1629, 0.6338], ["O", 0.8122, 0.83, 0.9168], ["Ge", 0.4401, 0.7584, 0.7342], ["Si", 0.3249, 0.8269, 0.9525], ["O", 0.861, 0.727, 0.7947], ["O", 0.8667, 0.0075, 0.762], ["O", 0.653, 0.754, 0.8257], ["Ge", 0.9475, 0.6706, 0.8642], ["O", 0.2885, 0.5022, 0.6652], ["O", 0.0871, 0.9639, 0.7729], ["O", 0.4648, 0.5522, 0.8603], ["O", 0.49, 0.493, 0.9639], ["Ge", 0.9082, 0.74, 0.9253], ["Ge", 0.786, 0.5305, 0.8069], ["Ge", 0.3302, 0.3544, 0.9494], ["O", 0.0193, 0.0113, 0.6191], ["Ge", 0.4449, 0.0207, 0.768], ["O", 0.8442, 0.1552, 0.9675], ["Ge", 0.8413, 0.665, 0.7057], ["Si", 0.1721, 0.675, 0.9016], ["N", 0.29, 0.1678, 0.9584], ["O", 0.3236, 0.1661, 0.6185], ["O", 0.1493, 0.5444, 0.8037], ["O", 0.4345, 0.9286, 0.7368], ["O", 0.5313, 0.4867, 0.6696], ["O", 0.9451, 0.8214, 0.8494]]}, "definitions": "The barrier for holes is the channel's valence edge less the insulator's, and that for electrons is the insulator's conduction edge less the channel's. By our own rule, the glass's valence edge passes over one filled level for every 20 anions, which in oxides usually puts it 0.2 to 0.7 eV under the highest, and with nitrogen can put it further. Its conduction edge passes over up to as many empty levels that are spread over fewer than ten atoms.", "run_times": ["r²SCAN and HSE06 on the channel's crystal (8 atoms): 8 s on 16 vCPUs (Intel Xeon).", "melt, quench and vibrations of the glass with PET-MAD, 6 runs (116 atoms): 2,168 to 2,558 s each on 4 vCPUs (AMD EPYC).", "r²SCAN relaxation of the glass in the DFT code, 5 runs (116 atoms): 265 to 1,025 s each on 16 vCPUs (Intel Xeon).", "levels of the glass in the DFT code, once with HSE06 and twice with dielectric-dependent PBE0, 5 runs (116 atoms): 585 to 1,162 s each on 16 vCPUs (Intel Xeon).", "r²SCAN relaxation of the glass in the DFT code, with no result: 344 s on 16 vCPUs (Intel Xeon).", "melt and quench of the insulator on the channel with PET-MAD, 10 runs (287 atoms): 1,074 to 1,807 s each on 16 vCPUs (AMD EPYC, Intel Xeon).", "r²SCAN relaxation of the stack in the DFT code, 10 runs (383 atoms): 237 to 685 s each on 16 vCPUs (Intel Xeon)."]}